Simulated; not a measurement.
{"formula": "Mn2Fe2Co2GaAl", "space_group": "P-4m2", "property": "electric field gradients and quadrupole couplings", "method": {"name": "r²SCAN", "program": "dft", "known_error": "In our tests on 74 crystals, none a known magnet or with a U, 83 quadrupole couplings lay typically 10% from the measured ones, but small ones can be far off, and in four salts with nearly degenerate d orbitals Fe's Mössbauer splittings were mostly 1.6 to 3 times too large."}, "notes": ["The gradients are for atoms at rest. Vzz is the tensor's principal value of largest size. A coupling is the size of eQVzz/h, for the isotope's tabulated quadrupole moment Q (Stone, IAEA, INDC(NDS)-0833, 2021). A site's number counts its element's sites in the structure's order.", "The gradients are those of the magnetic state, whose order, uneven filling of the orbitals or slight distortion can give a site a gradient or an asymmetry that the structure's symmetry forbids. Where it makes a site's atoms differ, the largest is given. An NQR line leaves out the hyperfine field of that order, which would split it.", "The remaining notes are on the crystal's structure and ground state.", "r²SCAN puts the magnetic metals Cr, Fe and Co too low in energy beside many of their compounds, so one that has been made can seem unstable, most of all where that element is among its competing phases.", "r²SCAN can give a metal moments that are too large, or that the real one lacks, and can choose the wrong order."], "caution": "Some of these results are doubtful; see the notes after them.", "structure": {"cell": {"a": 4.082, "c": 5.779}, "sites": [["Mn", "1a", 0, 0, 0], ["Mn", "1c", 0.5, 0.5, 0.5], ["Fe", "2g", 0, 0.5, 0.2511], ["Co", "2g", 0, 0.5, 0.7494], ["Ga", "1b", 0.5, 0.5, 0], ["Al", "1d", 0, 0, 0.5]], "relaxed_in": "r²SCAN", "starting_structure": "a calculated one from the Open Quantum Materials Database"}, "values": {"sites": {"Mn1": {"Vzz_1e21_V_per_m2": -0.87, "asymmetry": 0.0, "isotope": "55Mn", "quadrupole_coupling_size_MHz": 6.91, "highest_NQR_line_MHz": 2.07}, "Mn2": {"Vzz_1e21_V_per_m2": 0.88, "asymmetry": 0.0, "isotope": "55Mn", "quadrupole_coupling_size_MHz": 7.0, "highest_NQR_line_MHz": 2.1}, "Fe": {"Vzz_1e21_V_per_m2": -0.9, "asymmetry": 0.96}, "Co": {"Vzz_1e21_V_per_m2": -0.25, "asymmetry": 0.84, "isotope": "59Co", "quadrupole_coupling_size_MHz": 2.53, "highest_NQR_line_MHz": 0.501}, "Ga": {"Vzz_1e21_V_per_m2": 0.23, "asymmetry": 0.0, "isotope": "69Ga", "quadrupole_coupling_size_MHz": 0.957, "highest_NQR_line_MHz": 0.479}, "Al": {"Vzz_1e21_V_per_m2": -0.07, "asymmetry": 0.0, "Vzz_axis": "along c", "isotope": "27Al", "quadrupole_coupling_size_MHz": 0.259, "highest_NQR_line_MHz": 0.078}}}, "ground_state": {"method": "r²SCAN", "program": "dft", "energy_above_hull_meV_per_atom": 161, "magnetic_order": "ferrimagnetic", "kind_of_order_is_decided_in_this_method": false}, "notes_on_the_results": {"notes": ["By Löwdin's projections, Al's p orbital along the axis of Vzz holds 0.97 electrons, and the two across it 0.96 each on average. These counts move charge from anions to cations, so they compare only between sites with like neighbours, and to about 0.03 electron. In our tests an imbalance of under 0.2 electron followed the gradient poorly.", "At Mn1, Mn2, Fe, Co and Ga, a coarser mesh of k-points may change the gradient by up to a quarter, or by 0.04 × 10²¹ V/m² where it is small.", "Where the asymmetry is near 1, Vzz's sign and axis say little.", "The remaining notes are on the crystal's structure and ground state.", "The magnetic order is undecided, since the lowest states are too close to rank with confidence."]}, "run_times": {"this_property": ["r²SCAN single point with electric field gradients, 2 runs (8 atoms, spin-polarised): 62 s (1,936 k-points) and 1.7 min (3,920 k-points) on 16 vCPUs (AMD EPYC).", "r²SCAN single point (8 atoms, 864 k-points, spin-polarised): 2.2 min on 4 vCPUs (AMD EPYC).", "Together these used 53 vCPU-minutes."]}}